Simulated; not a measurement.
{"formula": "K6InO4", "space_group": "P6_3mc", "property": "orbital make-up of the electronic states", "method": {"name": "r²SCAN, with Löwdin's projections of the states", "program": "our DFT code", "known_error": "In our tests on 61 crystals, our DFT code and VASP agreed within 0.05 eV on a centre and 1 point on a share nine times in ten, but another choice of orbitals often changes a share by 10 to 60% of itself, and typically moves a centre by 0.1 eV, or by 0.3 for an early metal's d and 0.7 for a metal's p."}, "notes": ["Our DFT code projects the states on free atoms' orbitals, made orthogonal by Löwdin's method, and our own script averages over energy, so counts and shares are approximate.", "A shell's centre is the mean energy of the middle 80% of its filled states, over all its element's atoms, and its marks are the means around their 10% and 90% points. Its count includes its share of the bonds, so a formally empty shell has one too.", "What a shell has below the lowest energy that is counted, as in the 2s bands of N, O and F, is left out, so its count can be short.", "Energies are from the Fermi level, and states are counted down to −12 eV, or −17 for K 3p and In 5s. A shell may have gaps between its marks, so its centre is a mean and needn't be a level. Weight in a distant band can pull a mark far out, and the centre too.", "Densities of states are of both spins, and are converged to about 5%, except beside narrow peaks and in dips. Those at the Fermi level are averaged over about 0.1 eV, so beside a steep edge they take in its tail.", "The empty d shell of K isn't projected on, though those of Ca, Sr and Ba are. So the other atoms' figures take in part of that weight, and can read up to about a fifth higher than they would beside one of those three.", "These states are calculated without spin–orbit coupling, which would split In 5p."], "caution": "Some of these results are doubtful; see the notes after them.", "values": {"filled_shells": {"K 3p": {"electrons_per_atom": 5.9, "centre_eV": -16.47, "lower_mark_eV": -16.8, "upper_mark_eV": -16.2}, "In 5s": {"electrons_per_atom": 0.7, "centre_eV": -6.96, "lower_mark_eV": -7.0, "upper_mark_eV": -6.8}, "In 5p": {"electrons_per_atom": 0.8, "centre_eV": -4.91, "lower_mark_eV": -5.0, "upper_mark_eV": -4.8}, "O 2p": {"electrons_per_atom": 5.2, "centre_eV": -4.09, "lower_mark_eV": -5.4, "upper_mark_eV": -3.6}}, "states_at_the_fermi_level_per_eV_per_atom": 0.085, "mean_states_per_eV_per_atom_in_ranges_from_the_fermi_level": {"−1.5 to 0 eV": 0.061, "−0.3 to 0 eV": 0.073, "0 to 0.3 eV": 0.12, "0 to 1.5 eV": 0.18}, "shares_at_the_fermi_level_percent": {"O 2p": 9, "In 5s": 2, "the rest": 89}, "states_at_the_fermi_level_per_eV_per_atom_of_its_element": {"In 5s": 0.018, "In 5p": 0.002, "O 2p": 0.021}}, "structure": {"cell": {"a": 9.08, "c": 6.563}, "sites": [["K", "6c", 0.1387, 0.8613, 0], ["K", "6c", 0.4604, 0.5396, 0.3306], ["In", "2b", "1/3", "2/3", 0.7359], ["O", "2b", "1/3", "2/3", 0.0555], ["O", "6c", 0.2081, 0.7919, 0.6221]], "relaxed_in": "r²SCAN", "starting_structure": "a calculated one from the Alexandria database"}, "ground_state": {"method": "r²SCAN", "program": "our DFT code", "energy_above_hull_meV_per_atom": 63, "magnetic_order": "none"}, "notes_on_the_results": {"notes": ["Within 1.5 eV of the Fermi level the density of states, per eV and atom and averaged over about 0.1 eV, is highest (0.37) at +1.05 eV. It stays above half of that from +0.68 to +1.23 eV. Unaveraged, it is under 0.002, as in a gap or a very light band, from about −3.57 to −1.42 eV.", "The rest of the states lies in shells that aren't named, such as most elements' outer s, or in no orbital, as between the atoms. At the Fermi level it is so large that the named shells are a poor description. Most metals' empty p shells aren't projected on, so their neighbours' counts and shares take in part of that weight.", "The remaining notes are on the crystal's structure and ground state.", "The ground state's Fermi level lies about 1.4 eV above a gap of about 2.2 eV, with 2 electrons between them for every 22 atoms."]}, "run_times": {"this_property": ["Our DFT code, r²SCAN single point with density of states (22 atoms, 150 k-points, 810-point k-mesh for the density of states): 91 s on 16 vCPUs (Intel Xeon)."]}}